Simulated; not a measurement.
{"property": "XPS core-level shifts at a defect", "host": "α-quartz SiO₂", "formula": "SiO2", "space_group": "P3_221", "defect": "P on a site of Si next to S on a site of O", "symbol": "P_Si–S_O(-1)", "charge": -1, "series": ["Core-level shifts of S in α-quartz SiO₂", "Core-level shifts of P in α-quartz SiO₂", "Core-level shifts of the host's atoms around a guest on a site of Si next to S on a site of O in α-quartz SiO₂"], "method": "Every value is calculated by DFT, and not measured, in the plane-wave PAW program VASP 6.6.1. The cell has 144 sites, on a lattice from r²SCAN in our DFT code, with one mean-value k-point, a cutoff of 410 eV and the PAW files O, P_GW, S_GW and Si_GW. The start is the lowest state of this charge in an earlier search of many sites, shapes and spins, in r²SCAN and HSE06. Its relaxation is in the meta-GGA r²SCAN, as a closed shell. That state's bonds, charges and core levels are used to choose at most three atoms, within 5.5 Å of the defect. On that structure, r²SCAN, the screened hybrid HSE06 and the GGA PBEsol give each one's binding energy as the difference of two total energies (ΔSCF), without and with a whole core hole. Its electron leaves the cell, the valence electrons relax, and the atoms and the other core electrons are held. The hole has no spin, and there is no spin–orbit coupling. Such an energy holds a constant of the PAW file, so only its shift is given, from a reference in the same supercell. Our own code aligns each cell with the perfect one by its far atoms' core levels, and takes out the potential of a charged defect's images, as Kumagai and Oba's point charges (Phys. Rev. B 89, 195205) in the crystal's calculated static permittivity. Bader charges are from critic2, with the smooth valence density summed in the whole density's basins, so they can differ from all-electron ones. The warm-ups start from neutral atoms' density, which in a charged cell draws a harmless warning from VASP's mixer (BRMIX).", "definitions": "A positive shift is to a higher binding energy. It's that between two peaks of one sample, with one Fermi level, in the limit of few defects. A defect that moves the Fermi level also moves all the peaks together, which isn't counted. A charged defect's own potential is counted, with no screening by free carriers or by a nearby defect of the other sign. The initial-state part is from the Kohn–Sham core level in the ground state, and the screening part is the rest, which is negative where the electrons screen the hole better than at the reference. The final state is the one that an SCF with a closed shell reached, and there are no satellites, widths or intensities. Few atoms lie beside a dilute defect, so a shift doesn't show that its peak could be seen. A small v is a vacancy.", "lab_check": "This method missed its lab check, whose mark was a mean miss of 25%. On 36 shifts of a host's atom with one or two known bonds changed, r²SCAN's mean miss was 0.63 eV, or 56% of the measured shifts' mean size (59% in HSE06 and 52% in PBEsol). Of the 34 that were measured at 0.3 eV or more, it gave 33 the right sign and 1 almost no shift, but it gave the smaller shift of Si–H in silicon the wrong sign. All are lines of O, C, Si, Ge or As, so no metal's line was checked, and none was measured at a lone defect in a bulk crystal. They are of the same bond at a surface, at an interface or in a film, where its strain, screening and charge differ. Our shift was too large in 13 of the 14 where our defect was charged (mostly O–H), and too small in 15 of the 22 where it was neutral. On 6 shifts between two forms of a guest, mostly in heavily doped or implanted samples, r²SCAN's mean miss was 2.55 eV (89%), with every sign right. Most of that miss is from two shifts in SiO₂ between forms of opposite charge, which it made about 2.5 times too large.", "known_error": "In our tests in r²SCAN, a cell about twice as large moved 35 shifts at 16 charged defects by a mean 0.02 eV (1.5% of their mean size) and at most 0.08, and 12 shifts at 6 neutral ones by a mean 0.04 eV (6%) and at most 0.15, at a deep defect in silicon. A cutoff of 600 eV with harder PAW files for the light elements moved 20 shifts by a mean 0.01 eV (0.7%). Like atoms' core levels in the perfect cells differ by up to 0.04 eV, and mostly by under 0.01, so a shift of under 0.1 eV means little. Searching 61 defects again, with three times the random moves, found a lower state at 7 of their 183 stable charges (4%).", "notes": ["In our tests on a few gas molecules, the frozen core of this PAW file for S made S 2p shifts about 6% larger than all-electron ΔSCF's in PySCF.", "In our tests on a few gas molecules, the frozen core of this PAW file for P made P 2p shifts about 8% larger than all-electron ΔSCF's in PySCF.", "In our tests on a few gas molecules, the frozen core of this PAW file for Si made Si 2p shifts about 10% larger than all-electron ΔSCF's in PySCF with bonds to F or Cl, and about 20% with bonds to O."], "lines": [{"line": "S 2p", "atom": "S1", "which": "the defect's own S", "neighbours_in_r²SCAN": "1 Si at 2.01 Å", "Bader_charge_in_r²SCAN_e": -1.3, "against": "the line of S_O(0) in the same crystal", "shift_eV": {"r²SCAN": -3.03, "HSE06": -3.08, "PBEsol": -2.89}, "agreement_between_methods": "The three methods agree on the sign. They span 0.19 eV, or 6% of their mean size.", "parts_in_r²SCAN_eV": {"initial_state": -2.64, "screening": -0.39}, "alignment_and_images_included_in_r²SCAN_eV": -0.71, "reference_sites_in_r²SCAN": [{"neighbours": "2 Si at 2.07 to 2.08 Å", "Bader_charge_e": -1.39}]}, {"line": "P 2p", "atom": "P2", "which": "the defect's own P", "neighbours_in_r²SCAN": "3 O at 1.65 to 1.68 Å", "Bader_charge_in_r²SCAN_e": 2.21, "against": "the line of P_Si(+1) in the same crystal", "shift_eV": {"r²SCAN": -5.41, "HSE06": -5.34, "PBEsol": -5.11}, "agreement_between_methods": "The three methods agree on the sign. They span 0.30 eV, or 6% of their mean size.", "parts_in_r²SCAN_eV": {"initial_state": -4.98, "screening": -0.43}, "alignment_and_images_included_in_r²SCAN_eV": -1.36, "reference_sites_in_r²SCAN": [{"neighbours": "4 O at 1.53 Å", "Bader_charge_e": 3.82}]}, {"line": "Si 2p", "atom": "Si6", "which": "the Si whose bonds the defect changes most, or one of several such, which is on or near a site of its own, 1.9 Å from the nearest part of the defect", "neighbours_in_r²SCAN": "3 O at 1.63 to 1.64 Å and 1 S at 2.01 Å", "Bader_charge_in_r²SCAN_e": 3.08, "against": "the line of Si in the perfect crystal", "shift_eV": {"r²SCAN": -2.15, "HSE06": -2.15, "PBEsol": -2.07}, "agreement_between_methods": "The three methods agree on the sign. They span 0.08 eV, or 4% of their mean size.", "parts_in_r²SCAN_eV": {"initial_state": -1.61, "screening": -0.54}, "alignment_and_images_included_in_r²SCAN_eV": -0.62, "reference_sites_in_r²SCAN": [{"neighbours": "4 O at 1.61 to 1.62 Å", "Bader_charge_e": 3.23}]}], "structure_in_r²SCAN": {"shape": "One S lies between the sites, with 1 Si at 2.01 Å. One P lies 0.35 Å from a 4-fold site of Si, with 3 O at 1.65 to 1.68 Å. A 2-fold site of O is empty, 1.08 Å from the S and 1.76 Å from the P. Those two atoms are 2.66 Å apart.", "largest_force_eV_per_Å": 0.03, "triplet_above_the_closed_shell_at_this_structure_and_k_point_eV": 3.49, "nearest_and_most_shifted_atoms": {"columns": "atom, x, y and z (Å from the defect's middle), Bader charge (e), and initial-state shift (eV; O 1s, P 2p, S 2p and Si 2p) from its own site in the perfect crystal, or for one of the defect's own atoms from its reference", "rows": ["S1 -0.291 -0.909 0.760 -1.30 -2.64", "P2 0.576 0.852 -1.034 +2.21 -4.98", "O3 2.105 0.873 -0.420 -1.58 -0.60", "O4 0.758 -0.403 -2.096 -1.58 -0.83", "O5 0.802 2.055 -2.184 -1.56 -1.11", "Si6 -1.942 0.182 1.095 +3.08 -1.61", "O7 -2.716 0.790 -0.221 -1.61 -1.19", "O8 -1.790 1.448 2.120 -1.62 -1.17", "Si9 -0.567 2.602 -2.872 +3.22 -0.82", "Si10 1.640 -1.707 2.644 +3.23 -0.71", "O11 0.902 -3.086 2.193 -1.63 -0.87", "O12 2.555 -1.047 1.472 -1.62 -0.90", "O13 -0.255 -3.678 -0.221 -1.63 -0.78", "O14 -3.063 -0.788 1.768 -1.63 -1.28", "O15 0.786 -0.676 3.546 -1.63 -0.99", "Si16 3.042 0.324 0.789 +3.23 -0.61", "O17 2.749 -2.235 3.722 -1.61 -1.17"]}, "references": {"P_Si(+1)": "One P lies on a 4-fold site of Si, with 4 O at 1.53 Å.", "S_O(0)": "One S lies 0.62 Å from a 2-fold site of O, with 2 Si at 2.07 to 2.08 Å."}, "primitive_cell_Å": ["4.9192 0.0000 0.0000", "-2.4596 4.2602 0.0000", "0.0000 0.0000 5.4160"], "supercell_matrix": [[-2, 1, 0], [-2, -3, 0], [2, 1, 2]], "nearest_image_Å": 13}, "run_times": ["r²SCAN relaxation in VASP, with core levels and a triplet's single point, 2 runs (144 atoms): 1,384 to 1,409 s each on 16 vCPUs (AMD EPYC, Intel Xeon).", "r²SCAN relaxation of the perfect cell in VASP, with core levels and Bader charges (144 atoms): 271 s on 16 vCPUs (Intel Xeon).", "r²SCAN relaxation in VASP, with core levels, a triplet's single point and Bader charges (144 atoms): 1,030 s on 16 vCPUs (AMD EPYC).", "r²SCAN single point in VASP, and its Bader charges in critic2, 4 runs (144 atoms): 183 to 230 s each on 16 vCPUs (AMD EPYC, Intel Xeon).", "r²SCAN single points without a core hole and with each, in VASP, from a semilocal warm-up, 5 runs (144 atoms): 248 to 708 s each on 16 vCPUs (AMD EPYC, Intel Xeon).", "HSE06 single point without a core hole, in VASP, from a semilocal warm-up, 4 runs (144 atoms): 470 to 810 s each on 16 vCPUs (AMD EPYC).", "HSE06 single point with a core hole, in VASP, from a semilocal warm-up, 7 runs (144 atoms): 463 to 1,083 s each on 16 vCPUs (AMD EPYC, Intel Xeon).", "PBEsol single points without a core hole and with each, in VASP, from a semilocal warm-up, 5 runs (144 atoms): 152 to 317 s each on 16 vCPUs (AMD EPYC).", "PBEsol single point without a core hole, in VASP, from a semilocal warm-up (144 atoms): 74 s on 16 vCPUs (Intel Xeon)."]}